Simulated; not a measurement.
{"formula": "Ge3SbTe6", "space_group": "P2_1/m", "property": "electric field gradients and quadrupole couplings", "method": {"name": "r²SCAN+rVV10", "program": "dft", "known_error": "In our tests on 74 crystals, 83 quadrupole couplings of various elements lay typically 10% from the measured ones, and within 25% four times in five, though small ones can be far off."}, "notes": ["The gradients are for atoms at rest. Vzz is the tensor's principal value of largest size. A coupling is the size of eQVzz/h, for the isotope's tabulated quadrupole moment Q (Stone, IAEA, INDC(NDS)-0833, 2021). A site's number counts its element's sites in the structure's order.", "Spin–orbit coupling is left out, which can move the gradients at and beside Sb and Te. In our tests it moved some heavy elements' by next to nothing, and Bi's in Bi₂Se₃ by over half."], "caution": "Some of these results are doubtful; see the notes after them.", "structure": {"cell": {"a": 13.236, "b": 4.148, "c": 12.847, "beta": 122.54}, "sites": [["Ge", "2e", -0.0117, 0.25, 0.1563], ["Ge", "2e", 0.356, 0.25, 0.9213], ["Ge", "2e", 0.7966, 0.25, 0.5316], ["Sb", "2e", 0.3715, 0.25, 0.3204], ["Te", "2e", 0.1648, 0.25, 0.9607], ["Te", "2e", 0.3862, 0.25, 0.55], ["Te", "2e", 0.5542, 0.25, 0.8988], ["Te", "2e", 0.7492, 0.25, 0.2796], ["Te", "2e", 0.8102, 0.25, 0.776], ["Te", "2e", 1.0013, 0.25, 0.3717]], "relaxed_in": "r²SCAN+rVV10", "starting_structure": "a calculated one from the Alexandria database"}, "values": {"sites": {"Ge1": {"Vzz_1e21_V_per_m2": -3.83, "asymmetry": 0.01, "isotope": "73Ge", "quadrupole_coupling_size_MHz": 18.2, "highest_NQR_line_MHz": 3.03}, "Ge2": {"Vzz_1e21_V_per_m2": -2.81, "asymmetry": 0.75, "isotope": "73Ge", "quadrupole_coupling_size_MHz": 13.3, "highest_NQR_line_MHz": 2.11}, "Ge3": {"Vzz_1e21_V_per_m2": -1.94, "asymmetry": 0.81, "isotope": "73Ge", "quadrupole_coupling_size_MHz": 9.19, "highest_NQR_line_MHz": 1.45}, "Sb": {"Vzz_1e21_V_per_m2": -8.29, "asymmetry": 0.61, "Vzz_axis": "at 53° to its shortest bond (to Te)", "isotope": "121Sb", "quadrupole_coupling_size_MHz": 109, "highest_NQR_line_MHz": 30.7}, "Te1": {"Vzz_1e21_V_per_m2": -28.8, "asymmetry": 0.08}, "Te2": {"Vzz_1e21_V_per_m2": 18.6, "asymmetry": 0.3}, "Te3": {"Vzz_1e21_V_per_m2": -5.1, "asymmetry": 0.6}, "Te4": {"Vzz_1e21_V_per_m2": 45.5, "asymmetry": 0.63}, "Te5": {"Vzz_1e21_V_per_m2": -36.3, "asymmetry": 0.17}, "Te6": {"Vzz_1e21_V_per_m2": 48.6, "asymmetry": 0.74}}}, "ground_state": {"method": "r²SCAN+rVV10", "program": "dft", "energy_above_hull_meV_per_atom": 97, "magnetic_order": "none"}, "notes_on_the_results": {"notes": ["By Löwdin's projections, Sb's p orbital along the axis of Vzz holds 1.03 electrons, and the two across it 0.93 each on average. These counts move charge from anions to cations, so they compare only between sites with like neighbours, and to about 0.03 electron. In our tests an imbalance of under 0.2 electron followed the gradient poorly.", "At Ge1, Ge2, Ge3, Te1, Te2, Te3, Te4, Te5 and Te6, a coarser mesh of k-points may change the gradient by up to a quarter, or by 0.04 × 10²¹ V/m² where it is small.", "Where the asymmetry is near 1, Vzz's sign and axis say little.", "The remaining notes are on the crystal's structure and ground state.", "The crystal's relaxation moved far from the starting structure."]}, "run_times": {"this_property": ["r²SCAN+rVV10 single point with electric field gradients, 2 runs (20 atoms): 34 s (320 k-points) and 77 s (168 k-points) on 16 vCPUs.", "r²SCAN+rVV10 single point (20 atoms, 168 k-points): 41 s on 16 vCPUs (AMD EPYC).", "Together these used 41 vCPU-minutes."]}}